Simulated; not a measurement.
{"formula": "Sr5Zn3", "space_group": "P4/mmm", "property": "orbital make-up of the electronic states", "method": {"name": "r²SCAN, with Löwdin's projections of the states", "program": "our DFT code", "known_error": "In our tests on 61 crystals, our DFT code and VASP agreed within 0.05 eV on a centre and 1 point on a share nine times in ten, but another choice of orbitals often changes a share by 10 to 60% of itself, and typically moves a centre by 0.1 eV, or by 0.3 for an early metal's d and 0.7 for a metal's p."}, "notes": ["Our DFT code projects the states on free atoms' orbitals, made orthogonal by Löwdin's method, and our own script averages over energy, so counts and shares are approximate.", "A shell's centre is the mean energy of the middle 80% of its filled states, over all its element's atoms, and its marks are the means around their 10% and 90% points. Its count includes its share of the bonds, so a formally empty shell has one too.", "In our tests against measurement (in arXiv:1505.05245 and arXiv:2007.11150), r²SCAN put the d states of Zn and Cd 1.6 to 3.2 eV too high.", "Energies are from the Fermi level, and states are counted down to −17 eV. A shell may have gaps between its marks, so its centre is a mean and needn't be a level. Weight in a distant band can pull a mark far out, and the centre too.", "Densities of states are of both spins, and are converged to about 5%, except beside narrow peaks and in dips. Those at the Fermi level are averaged over about 0.1 eV, so beside a steep edge they take in its tail.", "The rest of the states lies in shells that aren't named, such as most elements' outer s, or in no orbital, as between the atoms. Most metals' empty p shells aren't projected on, so their neighbours' counts and shares take in part of that weight.", "The empty d shell of Sr is projected on for the shares, and not for the counts.", "The d shell of Sr is wide enough to take in part of the neighbours' states, so its weight at the Fermi level can be too high."], "structure": {"cell": {"a": 3.943, "c": 18.293}, "sites": [["Sr", "1a", 0, 0, 0], ["Sr", "2g", 0, 0, 0.2073], ["Sr", "2h", 0.5, 0.5, 0.3976], ["Zn", "1b", 0, 0, 0.5], ["Zn", "2h", 0.5, 0.5, 0.107]], "relaxed_in": "r²SCAN", "starting_structure": "a calculated one from the Alexandria database"}, "values": {"filled_shells": {"Zn 3d": {"electrons_per_atom": 10.0, "centre_eV": -7.13, "lower_mark_eV": -7.2, "upper_mark_eV": -7.1}}, "states_at_the_fermi_level_per_eV_per_atom": 0.64, "mean_states_per_eV_per_atom_in_ranges_from_the_fermi_level": {"−1.5 to 0 eV": 0.67, "−0.3 to 0 eV": 0.82, "0 to 0.3 eV": 0.6, "0 to 1.5 eV": 0.77}, "shares_at_the_fermi_level_percent": {"Sr 4d": 66, "the rest": 34}, "states_at_the_fermi_level_per_eV_per_atom_of_its_element": {"Sr 4d": 0.67, "Zn 3d": 0.005}}, "ground_state": {"method": "r²SCAN", "program": "our DFT code", "energy_above_hull_meV_per_atom": null, "magnetic_order": "antiferromagnetic", "kind_of_order_is_decided_in_this_method": false}, "notes_on_the_results": {"notes": ["Within 1.5 eV of the Fermi level the density of states, per eV and atom and averaged over about 0.1 eV, is highest (1.03) at −0.45 eV. Within 1.5 eV of the Fermi level it is lowest (0.42) at −1.25 eV.", "The remaining notes are on the crystal's structure and ground state.", "The magnetic order is undecided, since the lowest states are too close to rank with confidence. The spin density's absolute value adds up to 1.18 μB per formula unit, and the moments within atomic spheres, without their signs, to 0.18. Before it's relaxed, this state lies 1.2 meV per atom below the one without spin, and 1.8 on a finer k-mesh. Another pattern of the spins is too close in energy to rank, so the pattern is in doubt, and with it the bands near the Fermi level. DFT often gives a metal weak moments that the real one lacks, so this one's may not be real.", "The energy above the hull has no value, since the competing phases weren't searched for spins that no one atom holds, which could lower them too."]}, "run_times": {"this_property": ["Our DFT code, r²SCAN single point with density of states, 2 runs (16 atoms, 243 k-points, 867-point k-mesh for the density of states, spin-polarised): 4.7 to 5.3 min each on 4 vCPUs (Intel Xeon).", "Our DFT code, r²SCAN single point with density of states, 2 runs (16 atoms, 243 k-points, 867-point k-mesh for the density of states, spin-polarised): 3.4 to 4.7 min each on 16 vCPUs (Intel Xeon).", "Together these used 2.8 vCPU-hours.", "Of these, the runs added for the analysis of the shells (methods run: r²SCAN) used 96 vCPU-minutes.", "Of these, the runs added for the analysis of the Fermi level (methods run: r²SCAN) used 74 vCPU-minutes.", "A calculation may also rest on runs that weren't added for it."]}}